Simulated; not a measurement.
{"formula": "RbMgAsI6", "space_group": "P312", "property": "point defect", "of": {"defect": "I vacancy"}, "method": {"name": "HSE06 supercell at one k-point, with the atoms held where r²SCAN+rVV10 left them after a search in PBEsol, and corrected for its size", "program": "VASP 6.6.1, with our DFT code for the band gap and the permittivities, and pydefect 0.10.1 for the correction", "known_error": "Seven anion vacancies' levels were 0.5 eV from measured ones on average."}, "notes": ["Charges from +1 to −1 were calculated, in a supercell of 54 atoms whose images lie 12.9 Å apart. There, at one mean-value k-point, away from Γ, VASP relaxed eight defect structures with PBEsol, and then, with r²SCAN+rVV10, the best at each charge that the defect held. A relaxation stops, often at its first step in the second functional, once it is predicted to gain under 4 meV more in the first or 8 meV in the second, and that gain is counted. One that runs out of steps may have up to 50 meV left. The size correction (after Kumagai and Oba) uses a static permittivity of 5.6 to 13.1 by axis.", "Only the nearest neighbours are listed, so longer bonds may be left out.", "The remaining notes are on the crystal's structure and ground state.", "The gap of a halide in r²SCAN+rVV10 is typically 25 to 35% too narrow, by our tests.", "With spin–orbit coupling a gap in r²SCAN+rVV10 is usually too narrow, so it needn't be nearer the real one than the gap without."], "caution": "Some of these results are doubtful; see the notes after them.", "values": {"host_band_gap_eV": 3.22, "stable_charges": [1, 0, -1], "transition_levels": [{"charges": "+1/0", "above_valence_band_eV": 1.69, "below_conduction_band_eV": 1.53}, {"charges": "0/-1", "above_valence_band_eV": 2.27, "below_conduction_band_eV": 0.95}]}, "structure": {"cell": {"a": 7.432, "c": 7.933}, "sites": [["Rb", "1a", 0, 0, 0], ["Mg", "1d", "1/3", "2/3", 0.5], ["As", "1f", "2/3", "1/3", 0.5], ["I", "6l", 0.3695, 0.003, 0.7104]], "relaxed_in": "r²SCAN+rVV10", "starting_structure": "a calculated one from the Alexandria database"}, "ground_state": {"method": "r²SCAN+rVV10", "program": "our DFT code", "energy_above_hull_meV_per_atom": 56, "magnetic_order": "none"}, "notes_on_the_results": {"notes": ["VASP then ran HSE06 on three of the defect's structures and on the perfect cell, with the atoms held. Those are the states that were stable in r²SCAN or might become so, and the hybrid hasn't tested any other charge. The valence-band top is the perfect cell's highest level, moved by r²SCAN's step from its k-point to the true top, and the gap of 3.2 eV is HSE06's by our DFT code. These values leave out spin–orbit coupling, which narrows the ground state's gap by 0.27 eV.", "As the Fermi level rises through the gap, the defect's charge goes from +1 to 0, then −1. (+1/0) lies 1.69 eV above the valence-band top and 1.53 eV below the conduction-band bottom. (0/−1) lies 2.27 eV above the valence-band top and 0.95 eV below the conduction-band bottom.", "Counting from the valence-band top, the study from r²SCAN+rVV10's energies, in the same gap, has (+1/0) at 1.55 eV; (0/−1) at 2.29 eV.", "At a charge of +1, its nearest As (at first 2.88 Å away) moves about 0.3 Å outwards, and its nearest Mg (at first 2.90 Å away) moves about 0.45 Å outwards. At a charge of 0, with one unpaired electron and 75% of the atoms' spin on one As, one Rb atom nearby moves 1.3 Å towards the site, and then has 7 I at 3.69 to 4.36 Å. At a charge of −1, one Rb atom nearby moves 1.8 Å towards the site, and then has 1 As at 3.66 Å, 7 I at 3.75 to 4.35 Å and 1 Mg at 4.64 Å.", "At a charge of 0 and −1 at least one starting structure didn't settle, or rearranged the whole cell, and is left out.", "In the study in r²SCAN, the last electron at a charge of −1 is bound hardly more deeply, if at all, than one that traps itself in the perfect crystal, which gains 0.84 eV with its self-interaction avoided. So it may belong or pass to the host, and that charge may not be stable. HSE06 often makes so wide a gap too narrow, by a few tenths of an eV or, in the widest, by over 2 eV, so levels may lie further from one edge or both than is given, and one just inside the true gap may be missed."]}, "run_times": {"this_property": ["Our DFT code, r²SCAN single point, 2 runs (9 atoms): 11 s (3×3×3 k-mesh) and 23 s (5×5×5 k-mesh) on 4 vCPUs (Intel Xeon).", "Our DFT code, r²SCAN single point with band energies, 4 runs (9 atoms): from 13 s (4×4×4 k-mesh, bands at 4 k-points) to 30 s (3×3×3 k-mesh, bands at 36 k-points) on 4 vCPUs (Intel Xeon), summing to 1.7 min.", "Our DFT code, HSE06 single point with band energies (9 atoms, 3×3×3 k-mesh, bands at 4 k-points): 74 s on 16 vCPUs (Intel Xeon).", "Our DFT code, r²SCAN DFPT Γ-point phonons, permittivity and Born charges with their ground state (9 atoms, 4×4×4 k-mesh, further k-points of its own for the field's response): 75 s on 16 vCPUs (Intel Xeon).", "pydefect, finite-size charge corrections, 9 runs: 2 to 3 s each on 4 vCPUs, summing to 19 s.", "Its runs, timed or not, include those on the perfect crystal, and the semilocal search for the defect's structures."]}}